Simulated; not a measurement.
{"formula": "ZrSe2", "space_group": "P-3m1", "property": "quasiparticle band gap", "method": {"name": "G₀W₀ from r²SCAN, without phonons or spin–orbit coupling, but for the values that name the coupling", "program": "dft", "known_error": "In our tests on nine chalcogenides, nitrides and silicides of early transition metals, G₀W₀ from r²SCAN missed the measured gap by 0.15 eV on average, and was usually too wide."}, "notes": ["For the gap with spin–orbit coupling, each band edge is moved as the coupling moves it in r²SCAN.", "The DFT code gives the quasiparticle levels, and our own scripts extrapolate them in plane waves and k-points and interpolate them onto a denser mesh of k-points."], "values": {"band_gap_eV": 1.21, "gap_type": "indirect", "valence_top_at": "Γ", "conduction_bottom_at": "L", "least_direct_gap_eV": 2.02, "least_direct_gap_at": "Γ", "numerical_error_eV": 0.07, "quasiparticle_weight_at_valence_top": 0.75, "quasiparticle_weight_at_conduction_bottom": 0.75, "gap_between_the_same_states_in_r²SCAN_eV": 0.61, "gap_between_the_same_states_with_bare_exchange_eV": 6.7, "band_gap_with_spin_orbit_eV": 1.08, "least_direct_gap_with_spin_orbit_eV": 1.88}, "measured": ["Measured: optical gap 1.2 eV (C6 (CdI2 type), 298 K).", "Measured: smallest direct gap 1.61 eV."], "structure": {"cell": {"a": 3.788, "c": 6.183}, "sites": [["Zr", "1a", 0, 0, 0], ["Se", "2d", "1/3", "2/3", 0.2537]], "relaxed_in": "r²SCAN+rVV10", "starting_structure": "a calculated one from the Materials Project"}, "ground_state": {"method": "r²SCAN+rVV10", "program": "dft", "energy_above_hull_meV_per_atom": 0, "band_gap_eV": 0.59, "magnetic_order": "none"}, "notes_on_the_results": {"notes": ["G₀W₀ starts from r²SCAN without rVV10, whose gap on this structure is 0.61 eV.", "On 240 k-points, with the screening and the empty bands cut off at 100 eV, G₀W₀'s gap is an unconverged 1.05 eV. Extrapolating the mesh, from 144 and 240 points, changes that by +0.05 eV. Extrapolating the basis, by runs with harder PAW files and cutoffs of up to 400 eV on a coarser mesh, and by a remainder that is fitted to higher cutoffs in small cells, changes it by +0.11 eV. The numerical error is about ±0.07 eV, mostly from the basis."]}, "run_times": {"this_property": ["G₀W₀@r²SCAN quasiparticle energies with their ground state, 5 runs (3 atoms): from 3 s (2×2×2 k-mesh, 196 bands, 100 eV screening cutoff) to 3.5 min (2×2×2 k-mesh, 1,418 bands, 400 eV screening cutoff) on 4 vCPUs, summing to 7.8 min.", "G₀W₀@r²SCAN quasiparticle energies with their ground state (3 atoms, 240 k-points, 196 bands, 100 eV screening cutoff): 3.1 min on 16 vCPUs (AMD EPYC).", "r²SCAN+rVV10 single point with band energies (3 atoms, 320 k-points, bands at 45 k-points): 3 s on 4 vCPUs (AMD EPYC).", "r²SCAN single point, 2 runs (3 atoms): 1 s (144 k-points) and 2 s (576 k-points) on 4 vCPUs (AMD EPYC).", "r²SCAN single point with band energies, 3 runs (3 atoms, 320 k-points): from 2 s (bands at 33 k-points) to 4 s (bands at 12 k-points) on 4 vCPUs, summing to 9 s.", "r²SCAN+SOC single point with band energies (3 atoms, 240 k-points, with a search for the band edges): 21 s on 4 vCPUs (AMD EPYC).", "Together these used 83 vCPU-minutes."]}}